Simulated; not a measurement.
{"formula": "B4H10", "space_group": "P2_1/c", "property": "orbital make-up of the electronic states", "method": {"name": "r²SCAN+rVV10, with Löwdin's projections of the states", "program": "our DFT code", "known_error": "In our tests on 61 crystals, our DFT code and VASP agreed within 0.05 eV on a centre and 1 point on a share nine times in ten, but another choice of orbitals often changes a share by 10 to 60% of itself, and typically moves a centre by 0.1 eV, or by 0.3 for an early metal's d and 0.7 for a metal's p."}, "notes": ["Our DFT code projects the states on free atoms' orbitals, made orthogonal by Löwdin's method, and our own script averages over energy, so counts and shares are approximate.", "A shell's centre is the mean energy of the middle 80% of its filled states, over all its element's atoms, and its marks are the means around their 10% and 90% points. Its count includes its share of the bonds, so a formally empty shell has one too.", "Energies are from the valence-band top, and states are counted down to −12 eV, or −17 for B 2p. A shell may have gaps between its marks, so its centre is a mean and needn't be a level. Weight in a distant band can pull a mark far out, and the centre too.", "The shares of the highest filled and the lowest empty state are means over any states that are degenerate with them. Those within 0.3 eV can differ, since a flatter band nearby can outweigh that state.", "The rest of the states lies in shells that aren't named, such as most elements' outer s, or in no orbital, as between the atoms.", "The remaining notes are on the crystal's structure and ground state.", "In a crystal of molecules, the gap in r²SCAN+rVV10 was typically 35 to 45% narrower than by G₀W₀ in our tests."], "structure": {"cell": {"a": 5.64, "b": 9.886, "c": 8.805, "beta": 112.58}, "sites": [["B", "4e", 0.0694, 0.2083, 0.3918], ["B", "4e", 0.09, 0.5857, 0.2716], ["B", "4e", 0.2509, 0.7318, 0.2689], ["B", "4e", 0.3975, 0.5708, 0.2473], ["H", "4e", 0.0498, 0.565, 0.392], ["H", "4e", 0.0901, 0.1844, 0.5294], ["H", "4e", 0.1124, 0.0734, 0.3561], ["H", "4e", 0.1373, 0.7009, 0.6389], ["H", "4e", 0.192, 0.0156, 0.7336], ["H", "4e", 0.2351, 0.2275, 0.8733], ["H", "4e", 0.3073, 0.6994, 0.8877], ["H", "4e", 0.399, 0.5408, 0.1159], ["H", "4e", 0.4287, 0.0343, 0.1324], ["H", "4e", 0.442, 0.7096, 0.231]], "relaxed_in": "r²SCAN+rVV10", "starting_structure": "a calculated one from the Materials Project"}, "values": {"filled_shells": {"B 2p": {"electrons_per_atom": 2.5, "centre_eV": -2.45, "lower_mark_eV": -7.3, "upper_mark_eV": -0.4}, "H 1s": {"electrons_per_atom": 0.9, "centre_eV": -2.93, "lower_mark_eV": -8.3, "upper_mark_eV": -0.4}}, "shares_within_0.3_eV_of_the_valence_band_top_percent": {"B 2p": 52, "H 1s": 46, "the rest": 2}, "shares_within_0.3_eV_of_the_conduction_band_bottom_percent": {"H 1s": 46, "B 2p": 43, "the rest": 11}, "shares_of_the_highest_filled_state_percent": {"B 2p": 56, "H 1s": 43, "the rest": 2}, "shares_of_the_lowest_empty_state_percent": {"H 1s": 62, "B 2p": 30, "the rest": 8}}, "ground_state": {"method": "r²SCAN+rVV10", "program": "our DFT code", "energy_above_hull_meV_per_atom": 7, "magnetic_order": "none"}, "run_times": {"this_property": ["Our DFT code, r²SCAN+rVV10 single point with density of states (56 atoms, 45 k-points, 420-point k-mesh for the density of states): 49 s on 16 vCPUs (AMD EPYC)."]}}